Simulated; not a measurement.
{"formula": "BaLa2ZnO5", "space_group": "I4/mcm", "property": "relaxed structure and ground state", "method": {"name": "revPBE+D3", "program": "dft", "in_general": "The crystal is relaxed with density functional theory in a plane-wave PAW code, using revPBE+D3, with spin. That is revPBE, a GGA functional, with the D3(BJ) correction for dispersion forces. DFT starts from a learned potential's guess (PET-MAD or PET-OMat) where that lies near the starting structure, and from the starting structure too where the guess goes far. A few collinear magnetic orders are tried wherever a moment survives, and the relaxation keeps the starting symmetry unless such an order lowers it. All this is at 0 K, for perfectly ordered crystals, without zero-point energy, spin–orbit coupling or a Hubbard U."}, "values": {"volume_Å3_per_atom": 15.28, "density_g_per_cm3": 6.77, "formation_energy_eV_per_atom": -2.809, "band_gap_eV": 3.2, "least_direct_gap_eV": 3.45, "magnetic_order": "none"}, "structure": {"cell": {"a": 6.884, "c": 11.611}, "sites": [["Ba", "4a", 0, 0, 0.25], ["La", "8h", 0.1746, 0.6746, 0], ["Zn", "4b", 0, 0.5, 0.25], ["O", "4c", 0, 0, 0], ["O", "16l", 0.1473, 0.6473, 0.3661]], "relaxed_in": "revPBE+D3", "starting_structure": "a measured one from the Crystallography Open Database", "before_relaxation": {"space_group": "I4/mcm", "cell": {"a": 6.91, "c": 11.598}, "sites": [["Ba", "4a", 0, 0, 0.25], ["La", "8h", 0.1737, 0.6737, 0], ["Zn", "4b", 0, 0.5, 0.25], ["O", "4c", 0, 0, 0], ["O", "16l", 0.1452, 0.6452, 0.3643]]}}, "measured": ["Measured at an unlisted temperature: a = 6.910 Å and c = 11.598 Å (Kaduk et al., Journal of Research of the National Institute of Standards and Technology, 1999; COD 6000290). The relaxed volume is 0.6% smaller. In the measured cell, the relaxed fractional coordinates put every atom within 0.03 Å of its measured place."], "notes_on_the_results": {"notes": ["Relaxed BaLa₂ZnO₅: space group I4/mcm, 18 atoms in the primitive cell, 15.28 Å³ per atom, 6.77 g/cm³", "Neighbours: Ba has 10 O (2 at 2.90 and 8 at 2.96 Å). La has 8 O (2 at 2.33, 2 at 2.54 and 4 at 2.71 Å). Zn has 4 O at 1.97 Å [ZnO₄ tetrahedron, angles 94 to 118°]. O1 has 4 La at 2.54 Å and 2 Ba at 2.90 Å. O2 has 1 Zn at 1.97 Å, 3 La (1 at 2.33 and 2 at 2.71 Å) and 2 Ba at 2.96 Å. The shortest La–Zn distance is 3.36 Å, La–La 3.40 Å, Ba–Zn 3.44 Å and Ba–La 3.86 Å.", "Formation energy: −2.809 eV per atom, from bcc Ba (space group Im-3m), double hcp La (space group P6_3/mmc), hcp Zn (space group P6_3/mmc) and O₂ molecules.", "Magnetism: no moments survive from a start with parallel spins.", "Band gap (revPBE+D3): 3.20 eV, indirect, from Γ to the zone-boundary point k = (0, 0, 1). The least direct gap is 3.45 eV, at the zone-boundary point k = (0, 0, 1). Here k is in the reciprocal axes of the conventional cell."]}, "run_times": {"this_calculation": ["revPBE+D3 single point, 2 runs (18 atoms): 9 s (32 k-points, spin-polarised) and 9 s (128 k-points) on 4 vCPUs (AMD EPYC).", "revPBE+D3 relaxation (18 atoms, 32 k-points, 6 steps): 11 s on 4 vCPUs (AMD EPYC).", "revPBE+D3 single point with band energies, 2 runs (18 atoms, 32 k-points): 9 s (bands at 12 k-points) and 14 s (bands at 42 k-points) on 4 vCPUs (Intel Xeon).", "s-dftd3, D3 dispersion energies at several volumes (18 atoms): 1 s on 4 vCPUs (AMD EPYC).", "Together these used 3.5 vCPU-minutes."]}}